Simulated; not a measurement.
{"formula": "Sr2Pt(OH)8", "space_group": "P2_1/c", "property": "orbital make-up of the electronic states", "method": {"name": "r²SCAN, with Löwdin's projections of the states", "program": "our DFT code", "known_error": "In our tests on 61 crystals, our DFT code and VASP agreed within 0.05 eV on a centre and 1 point on a share nine times in ten, but another choice of orbitals often changes a share by 10 to 60% of itself, and typically moves a centre by 0.1 eV, or by 0.3 for an early metal's d and 0.7 for a metal's p."}, "notes": ["Our DFT code projects the states on free atoms' orbitals, made orthogonal by Löwdin's method, and our own script averages over energy, so counts and shares are approximate.", "A shell's centre is the mean energy of the middle 80% of its filled states, over all its element's atoms, and its marks are the means around their 10% and 90% points. Its count includes its share of the bonds, so a formally empty shell has one too.", "What a shell has below the lowest energy that is counted, as in the 2s bands of N, O and F, is left out, so its count can be short.", "Energies are from the valence-band top, and states are counted down to −12 eV. A shell may have gaps between its marks, so its centre is a mean and needn't be a level. Weight in a distant band can pull a mark far out, and the centre too.", "The shares of the highest filled and the lowest empty state are means over any states that are degenerate with them. Those within 0.3 eV can differ, since a flatter band nearby can outweigh that state.", "The rest of the states lies in shells that aren't named, such as most elements' outer s, or in no orbital, as between the atoms. Most metals' empty p shells aren't projected on, so their neighbours' counts and shares take in part of that weight.", "The empty d shell of Sr is projected on for the shares, and not for the counts.", "The d shell of Sr is wide enough to take in part of the neighbours' states, so its weight in the filled states can be too high.", "These states are calculated without spin–orbit coupling, which would split Pt 5d.", "The remaining notes are on the crystal's structure and ground state.", "In our tests on compounds of Rh, Ir, Pd, Pt or Au with oxygen or a halogen, the gap in r²SCAN was typically 30 to 50% narrower than HSE06's, which may itself be too wide."], "values": {"filled_shells": {"Pt 5d": {"electrons_per_atom": 7.7, "centre_eV": -3.25, "lower_mark_eV": -6.8, "upper_mark_eV": -0.2}, "O 2p": {"electrons_per_atom": 5.1, "centre_eV": -3.34, "lower_mark_eV": -6.6, "upper_mark_eV": -1.1}, "H 1s": {"electrons_per_atom": 0.3, "centre_eV": -6.13, "lower_mark_eV": -7.5, "upper_mark_eV": -3.4}}, "shares_within_0.3_eV_of_the_valence_band_top_percent": {"O 2p": 50, "Pt 5d": 45, "Sr 4d": 2, "the rest": 3}, "shares_within_0.3_eV_of_the_conduction_band_bottom_percent": {"Pt 5d": 48, "O 2p": 39, "Sr 4d": 4, "H 1s": 1, "the rest": 9}, "shares_of_the_highest_filled_state_percent": {"O 2p": 51, "Pt 5d": 45, "Sr 4d": 2, "the rest": 2}, "shares_of_the_lowest_empty_state_percent": {"Pt 5d": 48, "O 2p": 34, "Sr 4d": 6, "H 1s": 2, "the rest": 11}}, "structure": {"cell": {"a": 5.973, "b": 11.013, "c": 5.987, "beta": 113.07}, "sites": [["Sr", "4e", 0.2726, 0.1277, 0.6049], ["Pt", "2a", 0, 0, 0], ["O", "4e", 0.0173, 0.1691, 0.8747], ["O", "4e", 0.118, 0.5616, 0.2478], ["O", "4e", 0.3471, 0.0263, 0.2354], ["O", "4e", 0.4423, 0.7298, 0.4725], ["H", "4e", 0.1471, 0.6924, 0.734], ["H", "4e", 0.2398, 0.6253, 0.3354], ["H", "4e", 0.3643, 0.7396, 0.0751], ["H", "4e", 0.4106, 0.0872, 0.1586]], "relaxed_in": "r²SCAN", "starting_structure": "a calculated one from the Materials Project"}, "ground_state": {"method": "r²SCAN", "program": "our DFT code", "energy_above_hull_meV_per_atom": 0, "magnetic_order": "none"}, "run_times": {"this_property": ["Our DFT code, r²SCAN single point with density of states, 2 runs (38 atoms, 75 k-points, 500-point k-mesh for the density of states): 53 to 71 s each on 16 vCPUs (AMD EPYC).", "Of these, the runs added for the analysis of the shells (methods run: r²SCAN) used 19 vCPU-minutes.", "Of these, the runs added for the analysis of the band edges (methods run: r²SCAN) used 14 vCPU-minutes.", "A calculation may also rest on runs that weren't added for it."]}}